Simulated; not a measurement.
{"material": "Pnma CaZrO₃(100) on Im-3m W(110)", "what": "A dielectric film's permittivity, and the inverse capacitance of its ideal interface, calculated in r²SCAN+rVV10", "check_against_measurements": "The interface capacitance from this method failed its check against measurements, so it is only an ideal, abrupt interface's and shouldn't be taken for a real device's. On six measured capacitors it did worse than guessing, being about 60 m²/F too low for two of amorphous Al₂O₃, for which sapphire stood in, and from 7 too low to 9 too high for the others. The permittivities were far better than guessing, but also missed the bars that were set beforehand: the static one through a few crystals with soft modes, and the electronic one narrowly.", "cell": {"method": "Both lattices are from r²SCAN+rVV10 in VASP, and the electrode is strained to fit the film. This is the pair's smallest fit, whose faces needn't be those that would grow. The learned potential PET-MAD, with D3's dispersion, relaxed 32 placings and chose the endings and how the two lie. r²SCAN+rVV10 in our DFT code then relaxed the stack to 0.01 eV/Å, within any symmetry that it nearly had, and with the electrode's last 3 Å held where that potential left it. The DFT runs have no spin. It wasn't searched for unstable modes, and nothing tests whether the two would react.", "film": {"bulk_lattice_lengths_A": [5.766, 7.999, 5.572], "atoms": 90, "thickness_between_outer_atoms_A": 25.0, "plane_at_the_interface_before_relaxing": "2 O"}, "electrode": {"bulk_lattice_lengths_A": [3.159, 3.159, 3.159], "atoms": 30, "thickness_between_outer_atoms_A": 8.8, "plane_at_the_interface_before_relaxing": "6 W", "strain_in_the_plane": "+3.4% and +1.8%"}, "shortest_distance_across": "2.13 Å, from the electrode's W to the film's O"}, "definitions": "The permittivity is along the film's normal. For a film of thickness t, 1/C per area is t/(ε ε₀) plus this one interface's inverse capacitance, and a capacitor's other interface adds its own. t counts from where the film would begin if all its atoms had the density of its middle, and each Å by which that plane is moved into the film adds 11.29/ε m²/F. A negative value only means that the film acts thinner than t. The added oxide thickness is the same quantity in Å of SiO₂. The electrode's imperfect screening is included. A small part of that, the Fermi level's rise within its bands, was worked out from its levels outside the program. Here t counts from 1.10 Å above the electrode's highest atom. Our DFT code's own output counts t from the input's dielectric_boundary, midway between the two sides, and lacks that small part, so it prints another value.", "with_relaxed_ions": {"method": "r²SCAN+rVV10, on 5×3 k-points with 0.15 eV of Gaussian smearing. A charged sheet over the film draws in 3×10¹² electrons per cm², and the values come from a straight line through the potential's change in the film. The ions relax in its field, at 0 K, with the film free along its normal and in shear but clamped in its plane. Constant forces cancel those that the first relaxation left.", "program": "Our DFT code (PAW, 500 eV)", "known_error": "The permittivity was a median of 4% from measurements at room temperature, on 39 crystals, but four of the five measured above 30 came out 18 to 110% too high. The inverse capacitance failed its check, and in trials on about 40 stacks a thicker film, a tighter relaxation or an electrode's finer k-mesh moved it by up to 0.8 m²/F, but for one that then fell into another structure.", "errors_from_the_lines_bend_and_any_leak_alone": {"permittivity": 0.2, "inverse_capacitance_m2_per_F": 0.04}, "static_permittivity": 27.9, "inverse_interface_capacitance_m2_per_F": -0.8, "added_oxide_thickness_A": -0.3}, "with_frozen_ions": {"method": "r²SCAN+rVV10, on 5×3 k-points with 0.15 eV of Gaussian smearing. A charged sheet over the film draws in 3×10¹² electrons per cm², and the values come from a straight line through the potential's change in the film. The ions are frozen.", "program": "Our DFT code (PAW, 500 eV)", "known_error": "The permittivity was 5% too high on average, against 36 measured crystals. This inverse capacitance wasn't compared with measurements. A k-mesh twice as fine moved it by up to 0.3 m²/F on ten electrodes. VASP repeated it within 0.5 on five of the six stacks that had a value in both codes.", "errors_from_the_lines_bend_and_any_leak_alone": {"permittivity": 0.009, "inverse_capacitance_m2_per_F": 0.07}, "electronic_permittivity": 4.32, "inverse_interface_capacitance_m2_per_F": -2.6, "added_oxide_thickness_A": -0.9}, "bulk_crystal": {"method": "The dielectric response of the film's bulk crystal in r²SCAN+rVV10, along the film's normal, at 0 K and in a fixed cell", "program": "our DFT code", "known_error": "Against measurements, the electronic value was 5% too high on average (41 crystals). The static one was a median of 5% off (43), but up to 60% too high where a mode is soft, and over three times too high in rutile.", "warnings": ["Some of these results are doubtful; see the notes after them."], "pressure_at_this_lattice_GPa": -0.7, "static_permittivity": 28.4, "electronic_permittivity": 4.32, "notes_on_the_results": {"warnings": ["The static dielectric tensor may be off by 0.2% because a polar mode is soft. Rerun with .accuracy('high') and without any SCF tolerance, then compare the two tensors."]}}, "structure": {"about": "As relaxed above. The first 90 atoms are the film's.", "cell_in_the_plane_A": [[5.572, 0.0], [0.0, 7.999]], "symbols": "O O Ca O Zr Zr O Ca O O O O Ca O Zr Zr O Ca O O O O Ca O Zr Zr O Ca O O O O Ca O Zr Zr O Ca O O O O Ca O Zr Zr O Ca O O O O Ca O Zr Zr O Ca O O O O Ca O Zr Zr O Ca O O O O Ca O Zr Zr O Ca O O O O Ca O Zr Zr O Ca O O W W W W W W W W W W W W W W W W W W W W W W W W W W W W W W", "positions_A": "3.67 3.84 41.24; 3.67 0.11 41.24; 2.88 5.97 40.57; 0.51 1.98 40.75; 5.37 0.08 40.32; 5.37 3.87 40.32; 5.21 5.97 40.29; 2.69 1.98 40.27; 1.66 4.40 39.26; 1.66 7.55 39.26; 4.52 3.54 38.57; 4.52 0.41 38.57; 0.08 5.97 37.85; 2.15 1.97 37.78; 2.71 -0.02 37.54; 2.71 3.97 37.54; 3.36 5.97 37.36; 5.46 1.98 37.13; 1.08 4.44 36.35; 1.08 7.50 36.35; 3.85 3.52 35.78; 3.85 0.43 35.78; 2.67 5.97 34.96; 0.56 1.97 34.86; -0.05 -0.03 34.62; -0.05 3.98 34.62; 4.92 5.97 34.39; 2.82 1.98 34.34; 1.65 4.44 33.48; 1.65 7.50 33.48; 4.44 3.51 32.90; 4.44 0.43 32.90; 0.04 5.97 32.05; 2.14 1.97 32.00; 2.74 -0.03 31.76; 2.74 3.98 31.76; 3.35 5.97 31.51; 5.46 1.97 31.45; 1.06 4.43 30.61; 1.06 7.51 30.60; 3.84 3.51 30.03; 3.84 0.43 30.03; 2.67 5.98 29.18; 0.56 1.97 29.12; -0.04 -0.03 28.88; -0.04 3.97 28.88; 4.93 5.97 28.64; 2.82 1.97 28.58; 1.65 4.43 27.74; 1.65 7.51 27.73; 4.43 3.51 27.15; 4.43 0.43 27.14; 0.03 5.97 26.30; 2.14 1.97 26.25; 2.74 -0.03 26.00; 2.74 3.97 26.01; 3.35 5.97 25.76; 5.45 1.97 25.70; 1.05 4.43 24.86; 1.06 7.51 24.85; 3.84 3.50 24.28; 3.84 0.44 24.27; 2.66 5.96 23.42; 0.57 1.97 23.34; -0.05 -0.03 23.12; -0.05 3.98 23.14; 4.92 5.97 22.90; 2.83 1.99 22.81; 1.62 4.42 21.97; 1.64 7.50 21.96; 4.40 3.52 21.43; 4.44 0.43 21.40; 0.06 5.93 20.52; 2.21 1.95 20.41; 2.75 7.93 20.26; 2.73 3.99 20.23; 3.39 5.96 20.06; 5.48 2.03 20.05; 1.08 4.41 19.07; 1.14 7.41 19.03; 3.82 3.64 18.49; 3.83 0.27 18.48; 2.72 5.98 17.71; 0.46 1.95 17.88; 5.52 -0.04 17.37; 5.49 3.86 17.25; 5.02 5.94 17.02; 2.65 1.95 17.44; 1.68 4.51 16.22; 1.83 -0.02 16.21; 1.37 3.14 6.00; 0.44 4.48 8.10; 1.37 3.16 10.30; 0.43 4.49 12.51; 1.33 3.15 14.61; 2.30 5.81 6.00; 1.37 7.14 8.10; 2.30 5.81 10.32; 1.35 7.14 12.53; 2.36 5.74 14.60; 3.23 0.48 6.00; 2.30 1.81 8.10; 3.22 0.47 10.31; 2.30 1.79 12.49; 3.24 0.52 14.66; 4.16 3.14 6.00; 3.23 4.48 8.10; 4.16 3.14 10.30; 3.23 4.49 12.50; 4.22 3.05 14.61; 5.08 5.81 6.00; 4.16 7.14 8.10; 5.08 5.82 10.31; 4.15 7.15 12.52; 4.90 5.80 14.83; 0.44 0.48 6.00; 5.09 1.81 8.10; 0.44 0.47 10.30; 5.08 1.82 12.46; 0.43 0.49 14.62"}, "run_times": ["structure search with the learned potential PET-MAD and D3 (120 atoms): 273 s on 16 vCPUs (AMD EPYC).", "r²SCAN+rVV10 relaxation of the stack in our DFT code (120 atoms): 538 s on 16 vCPUs (AMD EPYC).", "r²SCAN+rVV10 gating of the stack with frozen ions in our DFT code (120 atoms): 1,362 s on 16 vCPUs (Intel Xeon).", "r²SCAN+rVV10 gating of the stack with relaxed ions in our DFT code (120 atoms): 2,046 s on 32 vCPUs (AMD EPYC).", "r²SCAN+rVV10 dielectric response of the bulk crystal in our DFT code (20 atoms): 109 s on 16 vCPUs (AMD EPYC)."]}